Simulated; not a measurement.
{"formula": "Ba4O3F2", "space_group": "C2/m", "property": "infrared spectrum", "method": {"name": "r²SCAN, from the harmonic vibrations at Γ and the Born charges", "program": "dft", "known_error": "In our tests of r²SCAN on 200 measured infrared and Raman lines of 41 crystals, half of the frequencies were within 1.6% and nine in ten within 7%, soft ones worst, but no intensity was compared with a measurement."}, "notes": ["By symmetry, the optical modes are 8Ag + 4Bg, seen in Raman spectra alone; and 4Au + 8Bu, seen in infrared spectra alone.", "Only a few kinds of bond are examined in naming a mode's motion, so it may also stretch others.", "The lines are at their harmonic, transverse frequencies. Stability away from Γ wasn't calculated. Intensities are areas, averaged over directions and for a mole of the formula as it's written. A relative one has the largest as 100, and is null where symmetry forbids the line. Brackets give the direction of the field that is absorbed. Only the main shares of the kinetic energy are given.", "The remaining notes are on the crystal's structure and ground state.", "The gap in r²SCAN is typically 20 to 30% too narrow, by our tests."], "caution": "Some of these results are doubtful; see the notes after them.", "values": {"infrared_active_lines": 12, "strongest_line_cm-1": 155, "its_intensity_km_per_mol": 837, "total_intensity_km_per_mol": 4463, "highest_polar_longitudinal_frequency_cm-1": 411, "lines": [{"frequency_cm-1": 50, "symmetry": "Ag", "relative_intensity": null, "raman_active": true, "kinetic_energy": "Ba 97%"}, {"frequency_cm-1": 52, "symmetry": "Bg", "relative_intensity": null, "raman_active": true, "kinetic_energy": "Ba 98%"}, {"frequency_cm-1": 56, "symmetry": "Au (∥ b)", "relative_intensity": 13, "raman_active": false, "kinetic_energy": "Ba 91%"}, {"frequency_cm-1": 67, "symmetry": "Bg", "relative_intensity": null, "raman_active": true, "kinetic_energy": "Ba 92%"}, {"frequency_cm-1": 93, "symmetry": "Ag", "relative_intensity": null, "raman_active": true, "kinetic_energy": "Ba 94%"}, {"frequency_cm-1": 101, "symmetry": "Bu (⊥ b)", "relative_intensity": 11, "raman_active": false, "kinetic_energy": "Ba 86%"}, {"frequency_cm-1": 108, "symmetry": "Bu (⊥ b)", "relative_intensity": 39, "raman_active": false, "kinetic_energy": "Ba 78%, O 18%"}, {"frequency_cm-1": 134, "symmetry": "Ag", "relative_intensity": null, "raman_active": true, "kinetic_energy": "Ba 98%"}, {"frequency_cm-1": 153, "symmetry": "Ag", "relative_intensity": null, "raman_active": true, "kinetic_energy": "Ba 79%, F 15%"}, {"frequency_cm-1": 155, "symmetry": "Au (∥ b)", "relative_intensity": 100, "raman_active": false, "kinetic_energy": "F 62%, Ba 20%, O 18%", "motion": "stretches Ba–F"}, {"frequency_cm-1": 168, "symmetry": "Bu (⊥ b)", "relative_intensity": 89, "raman_active": false, "kinetic_energy": "O 69%, Ba 24%", "motion": "stretches Ba–O"}, {"frequency_cm-1": 171, "symmetry": "Bg", "relative_intensity": null, "raman_active": true, "kinetic_energy": "F 88%", "motion": "stretches Ba–F"}, {"frequency_cm-1": 172, "symmetry": "Au (∥ b)", "relative_intensity": 45, "raman_active": false, "kinetic_energy": "O 77%, F 23%", "motion": "stretches Ba–O"}, {"frequency_cm-1": 181, "symmetry": "Bu (⊥ b)", "relative_intensity": 83, "raman_active": false, "kinetic_energy": "F 46%, O 32%, Ba 23%", "motion": "stretches Ba–F and Ba–O"}, {"frequency_cm-1": 188, "symmetry": "Ag", "relative_intensity": null, "raman_active": true, "kinetic_energy": "F 72%, Ba 24%", "motion": "stretches Ba–F"}, {"frequency_cm-1": 203, "symmetry": "Bu (⊥ b)", "relative_intensity": 2, "raman_active": false, "kinetic_energy": "O 58%, F 40%", "motion": "stretches Ba–O"}, {"frequency_cm-1": 222, "symmetry": "Bu (⊥ b)", "relative_intensity": 76, "raman_active": false, "kinetic_energy": "F 54%, O 37%", "motion": "stretches Ba–F"}, {"frequency_cm-1": 232, "symmetry": "Au (∥ b)", "relative_intensity": 52, "raman_active": false, "kinetic_energy": "O 95%", "motion": "stretches Ba–O"}, {"frequency_cm-1": 234, "symmetry": "Bg", "relative_intensity": null, "raman_active": true, "kinetic_energy": "O 92%", "motion": "stretches Ba–O"}, {"frequency_cm-1": 244, "symmetry": "Ag", "relative_intensity": null, "raman_active": true, "kinetic_energy": "F 87%", "motion": "stretches Ba–F"}, {"frequency_cm-1": 246, "symmetry": "Ag", "relative_intensity": null, "raman_active": true, "kinetic_energy": "O 91%", "motion": "stretches Ba–O"}, {"frequency_cm-1": 342, "symmetry": "Bu (⊥ b)", "relative_intensity": 19, "raman_active": false, "kinetic_energy": "O 68%, F 28%", "motion": "stretches Ba–O"}, {"frequency_cm-1": 357, "symmetry": "Ag", "relative_intensity": null, "raman_active": true, "kinetic_energy": "O 84%", "motion": "stretches Ba–O"}, {"frequency_cm-1": 368, "symmetry": "Bu (⊥ b)", "relative_intensity": 5, "raman_active": false, "kinetic_energy": "O 94%", "motion": "stretches Ba–O"}]}, "structure": {"cell": {"a": 13.149, "b": 3.882, "c": 9.948, "beta": 123.81}, "sites": [["Ba", "4i", 0.2326, 0, 0.2945], ["Ba", "4i", 0.4108, 0, 0.1117], ["O", "2a", 0, 0, 0], ["O", "4i", 0.2096, 0, 0.8254], ["F", "4i", 0.3627, 0, 0.6178]], "relaxed_in": "r²SCAN", "starting_structure": "a calculated one from the Alexandria database"}, "ground_state": {"method": "r²SCAN", "program": "dft", "energy_above_hull_meV_per_atom": 60, "magnetic_order": "none"}, "notes_on_the_results": {"notes": ["The second strongest line, at 168 cm⁻¹, is 89% as strong as the strongest, so a small error could make them change places.", "The Born charges, as means over directions and each element's atoms, are 2.51 for Ba, −2.38 for O and −1.45 for F. A line's dipole needn't follow from the mean Born charges, since their principal values run from 1.96 to 2.85 for Ba, from −2.86 to −1.72 for O and from −1.91 to −1.22 for F."]}, "run_times": {"this_property": ["r²SCAN DFPT Γ-point phonons, permittivity and Born charges with their ground state (9 atoms, 48 k-points, further k-points of its own for the field's response): 20 s on 16 vCPUs (Intel Xeon)."]}}